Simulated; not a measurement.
{"what": "Modifying a surface, as before an etch: added Br, on bare RuAl(110)", "coverage": "4 Br atoms in the cell, which is 4.0 per nm², or 1/2 for each (1×1) cell of the unreconstructed face", "series": "The coverage changes, through 1, 4, 8, 12 and 16 in the cell.", "method": "Plane-wave PAW DFT in our DFT code, with a smooth cutoff centred on 570 eV, a Γ-centred 3×3 mesh, a dipole correction, and Gaussian smearing of 0.2 eV, extrapolated to zero. Slabs and gases were relaxed in r²SCAN+rVV10. RPBE and rev-vdW-DF2 are single points on the r²SCAN+rVV10 structures and lattice, and of those only rev-vdW-DF2 has dispersion. The cell keeps the untreated lattice, so a modified layer can be strained. Energies have no zero-point, thermal or spin–orbit terms, and none is a barrier. Each slab's energy had a search for lower electronic states, spin-polarised ones included. Each gas is the lowest of a few shapes, in each functional's own lowest spin, which needn't be the measured ground state.", "starting_surface": "Al₃₂Ru₃₂, over 100.2 Å². The slab was cut from the bulk crystal, with 4 atomic layers. The lowest 2 are held at the bulk's places. In r²SCAN+rVV10 this slab is slightly lower with weak magnetic moments, which may be an artefact of the functional.", "search": "Basin hopping with short anneals, on the learned potentials PET-MAD-XS and PET-MAD-S (1.6), which have no spin, tried 9,228 structures, with the added atoms on the surface, in its bonds and beneath it. The lowest structures with other added elements were also tried here, first on a learned potential. The surface's own atoms could move, but none was added or lost. A structure didn't count if a molecule had come off, if two like added atoms had bonded, if one lay among the held atoms, or if it stood over 6 Å above the starting top. DFT calculated 16 of them and relaxed 4, with PET-MAD-S choosing the optimiser's steps. The lowest in this cell needn't be the real surface's form, nor one that it can reach.", "known_errors": "This kind's check against measurements passed for structures, and missed for energies and levels. In r²SCAN+rVV10, 25 bond lengths of adatoms on metals, Si and Ge were off by a mean 1.3% (0.03 Å), and the commonest site was right in all 30 layers, though for I on Ni(100) the lowest structure was a rebuilt one, and not the measured overlayer. It overbound H, O, Cl and I on metals by a mean 12% of the bond to the free atom (0.41 eV in 14 cases, against a mark of 8%), and by 28% in the four with a halogen. On those 14, rev-vdW-DF2 erred by 12% and RPBE by 5%. They take the lowest calculated coverage, which can be below the measured one. In r²SCAN+rVV10, eight changes of a work function, ionisation energy or electron affinity were off by a mean 38% (0.51 eV, against a mark of 25%), and 11 of 12 measured signs were right. The largest error was 87% (2.6 eV), for O on diamond, where the search found a rebuilt layer that the real surface needn't have. Against nine measured enthalpies of reactions among main-group gases, the bare electronic energies were off by a mean 2% (0.16 eV) in r²SCAN+rVV10, 8% in RPBE, 5% in rev-vdW-DF2 and 2% in HSE06. Against four of tungsten's fluorides, which also lack spin–orbit coupling, r²SCAN+rVV10 overbound by a mean 7% (0.9 eV). Removal energies haven't been checked against measurements, and aren't etch rates. They can jump by several eV between coverages, with how well the hole heals. Of about 1,600 whose remaining atoms another calculation also reached, a fifth were over 10% lower with the rest in its lowest known form. RPBE's removal energies can be far below the others'. In one test each on Si, TiN and HfO₂, relaxing the slabs in RPBE at its own volume raised them by 1, 5 and 19% (up to 0.65 eV), which closed under a fifth of that difference. A second search, twice as hard and from another seed, ended over 0.05 eV a cell above or below the first in 3 of 78 plain overlayers, and in 33 of 76 rebuilt layers. Those 33 differed by a median 3% of the mean reaction energy (0.04 eV), and four by over 10%. On the same structures and one k-point, VASP differed from our DFT code by a mean 0.7% in both 173 reaction energies (0.01 eV) and 100 removal energies (0.03 eV).", "doubts": ["Some of these results are doubtful; see the notes after them."], "lowest_structure_in_r²SCAN+rVV10": "The added atoms lie on the surface, and break none of its back bonds.", "reaction_energies_eV (negative is downhill)": [{"reaction": "1/2 Br₂(g) → Br(surface)", "mean_from_the_starting_surface": {"r²SCAN+rVV10": -2.42, "RPBE": -1.67, "rev-vdW-DF2": -2.15}, "methods_on_its_sign": "they agree", "mean_from_1_to_4_in_the_cell": {"r²SCAN+rVV10": -2.44, "RPBE": -1.65, "rev-vdW-DF2": -2.14}}, {"reaction": "Br(g) → Br(surface)", "mean_from_the_starting_surface": {"r²SCAN+rVV10": -3.59, "RPBE": -2.78, "rev-vdW-DF2": -3.39}, "methods_on_its_sign": "they agree"}, {"reaction": "HBr(g) → Br(surface) + 1/2 H₂(g)", "mean_from_the_starting_surface": {"r²SCAN+rVV10": -1.9, "RPBE": -1.19, "rev-vdW-DF2": -1.71}, "methods_on_its_sign": "they agree"}], "taking_off_an_atom": {"about": "The energy to take one atom of the surface into the gas, alone or with ligands from within 5 Å. PET-MAD-S ranked up to 12 unlike atoms that have enough within that reach, mostly with only their own and the nearest others, and DFT relaxed what the easiest of those left behind. That had no further search, so each value is an upper bound on its reaction's energy in this cell. A lone atom was taken from a modified site. Bonds and moves are net changes, since a like atom can drop into the hole. Only these products were tried.", "from_this_surface": [{"leaves_as": "Ru(g)", "its_unpaired_electrons_in_r²SCAN+rVV10": 4, "energy_eV": {"r²SCAN+rVV10": 7.23, "RPBE": 6.47, "rev-vdW-DF2": 7.54}, "methods_on_the_sign": "they agree", "bonds_cut": {"Al–Ru": 6, "Ru–Br": 1}, "atoms_tried": 1, "largest_move_of_the_rest_Å": 0.15, "doubts": ["Some of these results are doubtful; see the notes after them."], "notes_on_the_results": {"doubts": ["It's magnetic in r²SCAN+rVV10 (6.0 μB over all atoms) but hardly or not at all in RPBE, so that may be r²SCAN's known excess of magnetism."]}}, {"leaves_as": "AlBr₃(g)", "its_unpaired_electrons_in_r²SCAN+rVV10": 0, "energy_eV": {"r²SCAN+rVV10": 5.72, "RPBE": 3.7, "rev-vdW-DF2": 5.42}, "methods_on_the_sign": "they agree", "bonds_cut": {"Al–Ru": 6, "Ru–Br": 6, "Al–Br": 2}, "its_ligands": "It had 1 of its 3 ligands, and took 2 from other atoms.", "atoms_tried": 2, "largest_move_of_the_rest_Å": 1.48, "doubts": ["Some of these results are doubtful; see the notes after them."], "notes_on_the_results": {"doubts": ["It's magnetic in r²SCAN+rVV10 (10.5 μB over all atoms) but hardly or not at all in RPBE, so that may be r²SCAN's known excess of magnetism."]}}], "from_the_starting_surface": [{"leaves_as": "Ru(g)", "its_unpaired_electrons_in_r²SCAN+rVV10": 4, "energy_eV": {"r²SCAN+rVV10": 7.37, "RPBE": 6.73, "rev-vdW-DF2": 7.73}, "methods_on_the_sign": "they agree", "bonds_cut": {"Al–Ru": 6}, "atoms_tried": 1, "largest_move_of_the_rest_Å": 0.07, "doubts": ["Some of these results are doubtful; see the notes after them."], "notes_on_the_results": {"doubts": ["It's magnetic in r²SCAN+rVV10 (4.3 μB over all atoms) but hardly or not at all in RPBE, so that may be r²SCAN's known excess of magnetism."]}}]}, "the_modified_layer": {"about": "All in r²SCAN+rVV10, as means over each group. For the surface's own atoms, two numbers are the values before and after the modification. Bonds are judged by distance. A back bond joins two of the starting surface's atoms, other than H and terminal groups, and counts as broken once it's 25% longer or another atom has gone into it. ICOHP (more negative for a stronger covalent bond, and not a bond energy) and the bond order ICOBI come from our DFT code's own, still provisional projection, and compare only between bonds of the same elements. Bader's charges are left out where their basins are in doubt. Löwdin's depend on the projection, and show only trends.", "added_atoms": [{"atoms": "4 Br, bonded to 1 Al and 2 Ru", "height_over_those_Å": 2.07, "Bader_charge_e": -0.54, "Löwdin_charge_e": -0.06, "Br–Ru": {"length_Å": 2.613, "ICOHP_eV": -1.61, "ICOBI": 0.29}, "Br–Al": {"length_Å": 2.6, "ICOHP_eV": -3.26, "ICOBI": 0.44}}], "lowest_and_highest_added_atom_over_the_starting_top_Å": [2.09, 2.09], "mean_distance_to_the_nearest_like_added_atom_Å": {"Br": 4.13}, "the_surface's_atoms": [{"atoms": "4 Al, bonded to 1 Br of the added atoms", "rise_Å": -0.01, "Bader_charge_e": [1.72, 1.95], "change_of_Löwdin_charge_e": 0.09, "back_bonds_an_atom": {"before": 6.0, "kept": 6.0}, "kept_back_bonds": {"to": "Ru", "length_Å": [2.574, 2.59], "ICOHP_eV": [-1.89, -1.76], "ICOBI": [0.346, 0.3]}}, {"atoms": "8 Ru, bonded to 1 Br of the added atoms", "rise_Å": 0.04, "Bader_charge_e": [-1.83, -1.62], "change_of_Löwdin_charge_e": 0.04, "size_of_the_Hirshfeld_moment_μB": [0.3, 0.44], "back_bonds_an_atom": {"before": 6.0, "kept": 6.0}, "kept_back_bonds": {"to": "Al", "length_Å": [2.577, 2.59], "ICOHP_eV": [-1.94, -1.84], "ICOBI": [0.367, 0.33]}}], "broken_back_bonds_in_the_cell": 0, "the_cell's_net_and_summed_absolute_moments_μB": {"before": [0.01, 6.2], "after": [-1.33, 7.3]}}, "levels_eV": {"work_function_before_and_after": {"r²SCAN+rVV10": [4.83, 4.89], "RPBE": [4.58, 4.63], "rev-vdW-DF2": [4.93, 4.92]}, "its_change": {"r²SCAN+rVV10": 0.06, "RPBE": 0.05, "rev-vdW-DF2": -0.01}}, "other_structures": {"others_that_r²SCAN+rVV10_relaxed_to_within_0.01_to_0.2_eV_a_cell": 2, "some_with_other_sites_or_bonds (which needn't be the next lowest)": [{"r²SCAN+rVV10_energy_above_this_one_eV_a_cell": 0.13, "added_atoms": "4 Br bonded to 2 Ru. Broken bonds of the surface's own: 0."}, {"r²SCAN+rVV10_energy_above_this_one_eV_a_cell": 1.64, "added_atoms": "2 Br bonded to 1 Al and 2 Ru; 1 Br bonded to 1 Al; 1 Br bonded to 2 Ru. Broken bonds of the surface's own: 6. New ones: 4."}]}, "structure": {"about": "Relaxed in r²SCAN+rVV10, in Cartesian Å, and without its 32 deepest atoms.", "cell": [[11.907, 0.0, 0.0], [-5.954, 8.42, 0.0], [0.0, 0.0, 26.0]], "added": ["Br 4.46 4.88 10.38", "Br -1.49 4.88 10.38", "Br 1.49 7.75 10.38", "Br -4.47 7.75 10.38"], "others": ["Ru 5.93 4.17 8.34", "Ru 8.90 0.04 8.34", "Ru 8.96 4.17 8.34", "Ru -0.03 4.17 8.34", "Ru 2.95 0.04 8.34", "Ru 3.00 4.17 8.34", "Ru 5.98 0.04 8.34", "Ru 0.03 0.04 8.34", "Al 4.47 6.41 8.28", "Al -1.49 6.41 8.28", "Al 7.44 6.22 8.28", "Al 1.49 6.22 8.28", "Al 7.44 2.16 8.24", "Al 1.49 2.16 8.24", "Al 10.42 2.05 8.24", "Al 4.47 2.05 8.24", "Ru 0.00 6.31 6.21", "Ru 2.98 6.31 6.21", "Ru -2.98 6.31 6.21", "Ru 5.95 6.31 6.21", "Al 4.47 4.21 6.21", "Al 7.44 0.00 6.21", "Al -1.49 4.21 6.21", "Al 1.49 0.00 6.21", "Ru 2.98 2.10 6.19", "Ru 5.95 2.10 6.19", "Ru 8.93 2.10 6.19", "Ru 0.00 2.10 6.19", "Al 7.44 4.21 6.18", "Al 1.49 4.21 6.18", "Al 10.42 0.00 6.18", "Al 4.47 0.00 6.18"]}, "notes_on_the_results": {"doubts": ["It's magnetic in r²SCAN+rVV10 (7.3 μB over all atoms) but hardly or not at all in RPBE, so that may be r²SCAN's known excess of magnetism.", "Of the starting surface: It's magnetic in r²SCAN+rVV10 (6.2 μB over all atoms) but hardly or not at all in RPBE, so that may be r²SCAN's known excess of magnetism."]}, "run_times": ["r²SCAN+rVV10 relaxation of the starting surface in our DFT code, with other functionals' single points (64 atoms): 1,956 s on 16 vCPUs (AMD EPYC).", "r²SCAN+rVV10 relaxations of a gas in our DFT code, with other functionals' single points, 6 runs (1 to 4 atoms): 29 to 625 s each on 8 vCPUs (AMD EPYC).", "relaxations with the treatment undone, on the learned potential PET-MAD-S (1.6): 16 s on 32 vCPUs (AMD EPYC 9755).", "r²SCAN+rVV10 relaxations of the surfaces that products leave behind, in our DFT code, with other functionals' single points, 2 runs (63 to 64 atoms): 566 to 5,998 s each on 32 vCPUs (AMD EPYC, Intel Xeon).", "basin hopping on the learned potentials PET-MAD-XS and PET-MAD-S (1.6), 2 runs (68 atoms): 498 to 641 s each on 16 vCPUs (AMD EPYC, Intel Xeon).", "r²SCAN+rVV10 relaxations of a coverage's candidates in our DFT code, with other functionals' single points (68 atoms): 3,010 s on 32 vCPUs (AMD EPYC).", "relaxations with a learned potential, and not DFT (68 atoms): 1 s on one shared H100."]}